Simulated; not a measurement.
{"formula": "Sc2Rh5ZnB2", "space_group": "P4/mbm", "property": "electric field gradients and quadrupole couplings", "method": {"name": "r²SCAN", "program": "dft", "known_error": "In our tests on 74 crystals, 83 quadrupole couplings of various elements lay typically 10% from the measured ones, and within 25% four times in five, though small ones can be far off."}, "notes": ["The gradients are for atoms at rest. Vzz is the tensor's principal value of largest size. A coupling is the size of eQVzz/h, for the isotope's tabulated quadrupole moment Q (Stone, IAEA, INDC(NDS)-0833, 2021). A site's number counts its element's sites in the structure's order."], "caution": "Some of these results are doubtful; see the notes after them.", "structure": {"cell": {"a": 9.277, "c": 3.038}, "sites": [["Sc", "4g", 0.1754, 0.6754, 0], ["Rh", "2c", 0, 0.5, 0.5], ["Rh", "8j", 0.0705, 0.2169, 0.5], ["Zn", "2a", 0, 0, 0], ["B", "4g", 0.374, 0.874, 0]], "relaxed_in": "r²SCAN", "starting_structure": "a calculated one from the Materials Cloud three-dimensional crystals database, as copied in the data set Massive Atomic Diversity"}, "values": {"sites": {"Sc": {"Vzz_1e21_V_per_m2": -2.02, "asymmetry": 0.92, "isotope": "45Sc", "quadrupole_coupling_size_MHz": 10.7, "highest_NQR_line_MHz": 2.09}, "Rh1": {"Vzz_1e21_V_per_m2": -8.35, "asymmetry": 0.28}, "Rh2": {"Vzz_1e21_V_per_m2": -3.26, "asymmetry": 0.1}, "Zn": {"Vzz_1e21_V_per_m2": 1.92, "asymmetry": 0.0, "isotope": "67Zn", "quadrupole_coupling_size_MHz": 5.66, "highest_NQR_line_MHz": 1.7}, "B": {"Vzz_1e21_V_per_m2": 0.31, "asymmetry": 0.25, "Vzz_axis": "at right angles to c", "isotope": "11B", "quadrupole_coupling_size_MHz": 0.3, "highest_NQR_line_MHz": 0.152}}}, "ground_state": {"method": "r²SCAN", "program": "dft", "energy_above_hull_meV_per_atom": 0, "magnetic_order": "none"}, "notes_on_the_results": {"notes": ["By Löwdin's projections, B's p orbital along the axis of Vzz holds 0.87 electrons, and the two across it 0.88 each on average. These counts move charge from anions to cations, so they compare only between sites with like neighbours, and to about 0.03 electron. In our tests an imbalance of under 0.2 electron followed the gradient poorly.", "At Sc, Rh1, Rh2 and Zn, a coarser mesh of k-points may change the gradient by up to a quarter, or by 0.04 × 10²¹ V/m² where it is small.", "Where the asymmetry is near 1, Vzz's sign and axis say little."]}, "run_times": {"this_property": ["r²SCAN single point with electric field gradients, 2 runs (20 atoms): 13 s (352 k-points) and 19 s (700 k-points) on 16 vCPUs (AMD EPYC).", "r²SCAN single point (20 atoms, 352 k-points): 20 s on 16 vCPUs (AMD EPYC).", "Together these used 14 vCPU-minutes."]}}